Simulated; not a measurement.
{"formula": "C16H13BF2O3", "space_group": "P-1", "property": "spin–orbit splittings at the band edges", "method": {"name": "r²SCAN with spin–orbit coupling", "program": "dft", "known_error": "In our tests on 11 semiconductors with no atom heavier than tellurium, r²SCAN's split-off energies were typically 5% under the measured ones (in Carrier and Wei, arXiv:cond-mat/0403409), while its gaps are usually too narrow, and its spin splittings have had only one test against measurement (Sakano et al., arXiv:1205.3005)."}, "notes": ["The bands, and so the gap, were made self-consistent with spin–orbit coupling, with no atom moved.", "The crystal has an inversion, which with time reversal keeps every level twofold, so no band's spins are split.", "Coordinates of k are in the reciprocal axes of the conventional cell."], "caution": "The crystal's structure or ground state is in some doubt; see the notes after the results.", "structure": {"cell": {"a": 7.498, "b": 8.806, "c": 10.733, "alpha": 74.32, "beta": 80.76, "gamma": 70.6}, "sites": [["C", "2i", 0.0141, 0.2377, 0.3842], ["C", "2i", 0.0229, 0.5197, 0.1929], ["C", "2i", 0.0878, 0.465, 0.6932], ["C", "2i", 0.0945, 0.6062, 0.5945], ["C", "2i", 0.1241, 0.2205, 0.2698], ["C", "2i", 0.1281, 0.3624, 0.1726], ["C", "2i", 0.1973, 0.9846, 0.7869], ["C", "2i", 0.2124, 0.5958, 0.4744], ["C", "2i", 0.235, 0.8318, 0.8753], ["C", "2i", 0.2756, 0.9954, 0.6594], ["C", "2i", 0.3173, 0.2015, 0.0262], ["C", "2i", 0.3377, 0.4485, 0.4482], ["C", "2i", 0.3524, 0.6905, 0.8371], ["C", "2i", 0.3938, 0.8555, 0.6204], ["C", "2i", 0.4399, 0.4485, 0.3285], ["C", "2i", 0.4348, 0.7014, 0.7095], ["H", "2i", 0.0082, 0.1285, 0.4588], ["H", "2i", 0.0294, 0.6272, 0.1162], ["H", "2i", 0.1036, 0.0943, 0.8165], ["H", "2i", 0.171, 0.3425, 0.6811], ["H", "2i", 0.1757, 0.8234, 0.9749], ["H", "2i", 0.2039, 0.0983, 0.2557], ["H", "2i", 0.2136, 0.1362, 0.0342], ["H", "2i", 0.2425, 0.1136, 0.5895], ["H", "2i", 0.3545, 0.3347, 0.5212], ["H", "2i", 0.3811, 0.5714, 0.9056], ["H", "2i", 0.3779, 0.2283, 0.9267], ["H", "2i", 0.4289, 0.1257, 0.0908], ["H", "2i", 0.4499, 0.8662, 0.52], ["B", "2i", 0.3304, 0.7492, 0.2716], ["O", "2i", 0.1956, 0.7358, 0.3879], ["O", "2i", 0.2269, 0.3595, 0.0571], ["O", "2i", 0.4272, 0.5866, 0.2405], ["F", "2i", 0.232, 0.8539, 0.1674], ["F", "2i", 0.4659, 0.8123, 0.2955]], "relaxed_in": "r²SCAN+rVV10", "starting_structure": "a measured one from the Crystallography Open Database"}, "values": {"r²SCAN_gap_without_the_coupling_eV": 1.91, "r²SCAN_gap_with_the_coupling_eV": 1.91, "valence_top_at": "zone-boundary point k = (0.5, 0.5, 0)", "conduction_bottom_at": "zone-boundary point k = (0, 0.5, 0.5)", "valence_spin_splitting_meV": 0, "valence_spin_splitting_coefficient_α_eV_Å": 0, "conduction_spin_splitting_meV": 0, "conduction_spin_splitting_coefficient_α_eV_Å": 0}, "ground_state": {"method": "r²SCAN+rVV10", "program": "dft", "energy_above_hull_meV_per_atom": 177, "magnetic_order": "none"}, "notes_on_the_results": {"notes": ["Without the coupling, neither edge is a threefold level that lies clear of the other bands, so no split-off energy is given.", "The remaining notes are on the crystal's structure and ground state.", "Its volume ends 10% smaller and its cell's a ends 7% shorter than in the measured structure from which it began. The calculation leaves out thermal and zero-point expansion.", "In our tests on crystals of molecules, so narrow a gap in r²SCAN+rVV10 was typically 25 to 40% narrower than HSE06's, which may itself be too narrow."]}, "run_times": {"this_property": ["r²SCAN single point, 2 runs (70 atoms): 10 s (18 k-points) and 20 s (60 k-points) on 16 vCPUs.", "r²SCAN single point with band energies, 3 runs (70 atoms, 18 k-points): from 17 s (bands at 15 k-points) to 65 s (bands at 96 k-points) on 16 vCPUs (Intel Xeon), summing to 1.8 min.", "r²SCAN+SOC single point with band energies (70 atoms, 18 k-points, with a search for the band edges over many further k-points): 62 s on 16 vCPUs (Intel Xeon).", "Together these used 54 vCPU-minutes."]}}